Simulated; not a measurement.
{"property": "how strain changes a hop's barrier", "host": "silicon", "formula": "Si", "defect": "an interstitial Mn", "symbol": "Mn_i", "method": "Plane-wave PAW DFT, in a supercell of 256 sites with one k-point away from Γ, Gaussian smearing of 0.01 eV and no symmetry, at 0 K and without vibrations, dispersion or spin–orbit coupling. The starts are the lowest form and the highest saddle of the lowest path for long-range travel that a search with elastic bands had found in r²SCAN, without strain and with an older build. r²SCAN relaxed the atoms to 0.005 eV/Å without strain, and to 0.01 at each strain of the series. The saddle, to twice those forces, came from a minimum-mode search that tested its curvature and order once but not its ends, and was mostly followed by relaxations across that mode and our own Newton steps along it. HSE06 and PBEsol each moved the atoms again, without strain. Each method has its own lattice and elastic constants, and its cutoff's middle is 570 eV in r²SCAN, 390 eV in HSE06 and 390 eV in PBEsol. Each relaxed cell was searched for lower electronic states, with an open shell's net spin held. A strained one starts from the unstrained structure and magnetic order, so another form may come lower under strain. Dipoles come from the stress less the perfect supercell's, averaged over the defect's own symmetry. Charged formation energies have Kumagai and Oba's correction, with r²SCAN's static permittivity and its slope in the strain. Their dipoles take the band edge's own slope, in place of the program's estimated offset. A barrier is a plain difference of energies.", "known_error": "This kind missed its check against measurements. The main methods missed five measured migration volumes, all small, by 93% of their mean size on average. Only one was in a host with a gap, germanium, where r²SCAN has the right sign but over twice the size. No saddle's anisotropy was checked. A migration volume can depend on the supercell's size, mostly in oxides and Ge. In r²SCAN a larger supercell changed 13 of 77 migration volumes by over 10% and 0.5 Å³, with a median of 19% among those. Ten of them were among the 32 in oxides, and two among the five in Ge.", "definitions": "Strain and stress are positive in tension. The conventional cell's a lies along x and its b in the plane of x and y, and tensors are listed as xx, yy, zz, yz, xz and xy. The elastic dipole is minus the formation energy's slope in the strain, with the atoms' chemical potentials fixed. The relaxation volume is that energy's slope in the pressure, where 1 Å³ is 6.24 meV/GPa. It's the crystal's change of volume at a fixed number of sites. An atom's listed neighbours are only its nearest, and may leave out bonds that are over about a tenth longer. A charged defect's values depend on where its electrons go, and have the Fermi level tied to the valence band's top unless they name the conduction band. Where a strain splits either edge, dipoles and slopes take its mean. The barrier is the saddle's energy over the lowest form's, which needn't lie beside it, and leaves out the defect's formation. The migration dipole is the saddle's less the mean over the lowest form's orientations, and a positive migration volume means that pressure raises the barrier. Under biaxial strain the crystal is a film on the named plane with a free face, and under uniaxial stress a bar along the named direction with free sides, both by linear elasticity. Slopes are for the printed orientation under each equivalent plane or direction. The series takes at each sign the one that lowers the energy most, as if the defect could turn, and does so for the form and the saddle separately, so it gives the easiest copy of this hop, which needn't be enough for long-range travel. The barrier's slopes hold only while a strain splits the lowest form's orientations by less than kT.", "notes": ["This charge needn't be the stable one at a given Fermi level."], "host_crystal": {"space_group": "Fd-3m", "a_b_c_Å": {"r²SCAN": [5.444, 5.444, 5.444], "HSE06": [5.439, 5.439, 5.439], "PBEsol": [5.432, 5.432, 5.432]}, "volume_per_atom_Å3": {"r²SCAN": 20.17, "HSE06": 20.11, "PBEsol": 20.04}, "bulk_modulus_GPa": {"r²SCAN": 97, "HSE06": 98, "PBEsol": 94}, "elastic_constants_in_r²SCAN_GPa": {"C11": 168, "C12": 61, "C44": 81}, "band_gap_eV": {"r²SCAN": 0.77, "HSE06": 1.14, "PBEsol": 0.47}, "gap_under_pressure_meV_per_GPa": {"r²SCAN": -17.7, "HSE06": -17.8, "PBEsol": -18.8}}, "lowest_form": {"charge": 1, "net_spin_μB": 4, "structure_in_r²SCAN": {"point_group_within_0.04_Å": "3m", "in_words": "One Mn lies between the sites, with 4 Si at 2.42 to 2.45 Å and 6 Si at 2.70 to 2.79 Å. The largest moments, in μB, are 3.27 on Mn.", "nearest_atoms_Å": ["Mn 0.00 0.00 0.00", "Si -1.40 1.40 -1.40", "Si -1.47 -1.39 1.39", "Si 1.39 1.47 1.39", "Si 1.39 -1.39 -1.47", "Si -0.01 -2.70 -0.01", "Si 2.70 0.01 -0.01", "Si -0.01 0.01 2.70", "Si -0.01 0.01 -2.79", "Si -2.79 0.01 -0.01", "Si -0.01 2.79 -0.01"]}, "Bader_charges_and_volumes_in_r²SCAN": "Mn +0.62 e and 12.0 Å³", "elastic_dipole_eV": {"r²SCAN": [3.4, 3.4, 3.4, 0.2, -0.2, 0.2], "HSE06": [4.4, 4.4, 4.4, 0.3, -0.3, 0.3], "PBEsol": [1.7, 1.7, 1.7, -0.2, 0.2, -0.2]}, "relaxation_volume_Å3": {"r²SCAN": 5.7, "HSE06": 7.3, "PBEsol": 2.9}, "relaxation_volume_with_the_Fermi_level_at_the_conduction_band_Å3": {"r²SCAN": 2.8, "HSE06": 4.4, "PBEsol": -0.1}}, "saddle": {"charge": 1, "net_spin_μB": 4, "structure_in_r²SCAN": {"point_group_within_0.04_Å": "2/m", "in_words": "One Mn lies between the sites, with 6 Si at 2.37 to 2.43 Å. The largest moments, in μB, are 3.26 on Mn.", "nearest_atoms_Å": ["Mn 0.00 0.00 0.00", "Si 2.15 -0.67 0.74", "Si 0.67 -2.15 -0.74", "Si -0.67 2.15 0.74", "Si -2.15 0.67 -0.74", "Si -0.75 -0.74 -2.19", "Si 0.75 0.74 2.19"]}, "Bader_charges_and_volumes_in_r²SCAN": "Mn +0.48 e and 12.9 Å³", "elastic_dipole_eV": {"r²SCAN": [7.9, 7.9, 6.5, 1.3, 1.3, 1.0], "HSE06": [8.2, 8.2, 7.7, 2.1, 2.1, 0.8], "PBEsol": [6.8, 6.8, 4.7, 0.2, 0.2, 1.0]}, "relaxation_volume_Å3": {"r²SCAN": 12.3, "HSE06": 13.1, "PBEsol": 10.4}, "relaxation_volume_with_the_Fermi_level_at_the_conduction_band_Å3": {"r²SCAN": 9.5, "HSE06": 10.3, "PBEsol": 7.4}}, "hop": {"largest_moves_between_its_ends": "Mn by (-1.4, -1.4, 1.4) Å", "barrier_eV": {"r²SCAN": 0.61, "HSE06": 0.61, "PBEsol": 0.69}, "migration_dipole_eV": {"r²SCAN": [4.5, 4.5, 3.1, 1.3, 1.3, 1.0], "HSE06": [3.7, 3.7, 3.2, 2.1, 2.1, 0.8], "PBEsol": [5.1, 5.1, 2.9, 0.2, 0.2, 1.0]}, "migration_volume_Å3": {"r²SCAN": 6.7, "HSE06": 5.8, "PBEsol": 7.5}, "slopes_of_the_barrier": {"meV_per_%_of_biaxial_strain": {"(0 0 1)": {"r²SCAN": -68, "HSE06": -51, "PBEsol": -78}, "(0 1 0), (1 0 0)": {"r²SCAN": -43, "HSE06": -42, "PBEsol": -40}}, "meV_per_%_of_strain_under_uniaxial_stress": {"[1 1 0]": {"r²SCAN": -43, "HSE06": -32, "PBEsol": -47}, "[1 -1 0]": {"r²SCAN": -21, "HSE06": -15, "PBEsol": -25}, "[1 0 -1], [0 1 -1]": {"r²SCAN": -7, "HSE06": 3, "PBEsol": -16}, "[0 1 1], [1 0 1]": {"r²SCAN": -33, "HSE06": -42, "PBEsol": -21}}}, "classical_rates_with_an_assumed_prefactor_of_1e13_per_s": {"at_400_°C": {"log10_of_hops_per_s": {"r²SCAN": 8.4, "HSE06": 8.4, "PBEsol": 7.8}, "factor_at_1_GPa_of_pressure": {"r²SCAN": 0.49, "HSE06": 0.53, "PBEsol": 0.45}, "range_of_the_methods_in_decades": 0.6}, "at_1000_°C": {"log10_of_hops_per_s": {"r²SCAN": 10.6, "HSE06": 10.6, "PBEsol": 10.3}, "factor_at_1_GPa_of_pressure": {"r²SCAN": 0.68, "HSE06": 0.72, "PBEsol": 0.65}, "range_of_the_methods_in_decades": 0.3}}}, "agreement_of_the_methods": "Each of the defect's volumes and slopes has 3 methods. Of the 11 that aren't close to zero, they differ on the sign of 2 (the volume of the lowest form at the conduction band and the uniaxial slope for the barrier on [1 0 -1]), and their range is a median 35% of the largest size.", "series_in_r²SCAN": {"hydrostatic_pressure": {"volume_change_%": [-1.5, 0.0, 1.5], "pressure_GPa": [1.5, 0.0, -1.4], "lowest_form": {"mean_distance_from_Mn_to_its_7_nearest_Si_Å": [2.541, 2.553, 2.566]}, "saddle": {"mean_distance_from_Mn_to_its_6_nearest_Si_Å": [2.378, 2.388, 2.399]}, "barrier_eV": [0.673, 0.612, 0.553]}, "biaxial_strain_on_(0 0 1)_unless_another_is_named": {"strain_%": [-2.0, -1.0, 0.0, 1.0, 2.0], "stress_GPa": [-3.91, -1.9, 0.0, 1.78, 3.46], "volume_change_per_unit_strain": 1.27, "lowest_form": {"mean_distance_from_Mn_to_its_7_nearest_Si_Å": [2.548, 2.555, 2.553, 2.571, 2.593]}, "saddle": {"plane": ["(0 1 0)", "(0 1 0)", null, "(0 0 1)", "(0 0 1)"], "mean_distance_from_Mn_to_its_6_nearest_Si_Å": [2.368, 2.378, 2.388, 2.394, 2.4]}, "barrier_eV": [0.7, 0.657, 0.612, 0.555, 0.519]}, "uniaxial_stress_along_[1 1 0]_unless_another_is_named": {"strain_%": [-1.0, 0.0, 1.0], "stress_GPa": [-1.76, 0.0, 1.69], "volume_change_per_unit_strain": 0.59, "lowest_form": {"direction": ["[1 -1 0]", null, "[1 1 0]"], "mean_distance_from_Mn_to_its_7_nearest_Si_Å": [2.553, 2.553, 2.56]}, "saddle": {"direction": ["[1 0 -1]", null, "[1 1 0]"], "mean_distance_from_Mn_to_its_6_nearest_Si_Å": [2.388, 2.388, 2.389]}, "barrier_eV": [0.617, 0.612, 0.571]}}, "run_times": ["r²SCAN relaxation and search for lower states of the perfect supercell, in the DFT code (256 atoms): 229 s on 16 vCPUs (AMD EPYC).", "r²SCAN relaxation and search for lower states, in the DFT code (257 atoms): 650 s on 16 vCPUs (AMD EPYC).", "r²SCAN relaxations and searches for lower states under strain of the perfect supercell, in the DFT code, 6 runs (256 atoms): 250 to 488 s each on 16 vCPUs (AMD EPYC).", "r²SCAN relaxations and searches for lower states under strain, in the DFT code (257 atoms): 4,746 s on 16 vCPUs (AMD EPYC).", "r²SCAN saddle search and search for lower states, in the DFT code (257 atoms): 2,846 s on 16 vCPUs (AMD EPYC).", "r²SCAN saddle searches and searches for lower states under strain, in the DFT code (257 atoms): 4,261 s on 16 vCPUs (AMD EPYC).", "HSE06 relaxation and search for lower states of the perfect supercell, in the DFT code (256 atoms): 30 s on one H200.", "HSE06 relaxation and search for lower states, in the DFT code (257 atoms): 60 s on one H200.", "HSE06 saddle search and search for lower states, in the DFT code (257 atoms): 47 s on one H200.", "PBEsol relaxation and search for lower states of the perfect supercell, in the DFT code (256 atoms): 60 s on 16 vCPUs (AMD EPYC).", "PBEsol relaxation and search for lower states, in the DFT code (257 atoms): 301 s on 16 vCPUs (AMD EPYC).", "PBEsol saddle search and search for lower states, in the DFT code (257 atoms): 282 s on 16 vCPUs (AMD EPYC)."]}